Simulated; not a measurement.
{"formula": "Y5AsTe4", "space_group": "I4/mmm", "property": "plasma frequency and Fermi velocity", "method": {"name": "r²SCAN+rVV10", "program": "The DFT code and BoltzTraP2 26.3.1", "known_error": "In our tests on 28 metals, its plasma frequencies missed the measured ones by 13% in the median and were mostly too high, most of all in the magnets Fe and FeSn, at 1.7 and 2.6 times the measured."}, "notes": ["BoltzTraP2 interpolated the bands from 106 irreducible k-points. The sums over the Fermi surface are at 300 K, without spin–orbit coupling. The plasma frequency is Drude's, unscreened. All electrons are taken to have one mean free path λ, which isn't calculated. Correlations that make electrons heavier are left out."], "values": {"plasma_frequency_eV": 3.72, "rms_fermi_velocity_1e5_m_per_s": 6.08, "resistivity_times_mean_free_path_1e-16_ohm_m2": 22.3, "lowest_plasma_frequency_eV": 1.55, "highest_plasma_frequency_eV": 4.42, "resistivity_times_mean_free_path_along_best_axis_1e-16_ohm_m2": 16.1, "resistivity_times_mean_free_path_along_worst_axis_1e-16_ohm_m2": 97.6}, "structure": {"cell": {"a": 4.24, "c": 31.24}, "sites": [["Y", "2a", 0, 0, 0], ["Y", "4e", 0, 0, 0.2111], ["Y", "4e", 0, 0, 0.4118], ["As", "2b", 0, 0, 0.5], ["Te", "4e", 0, 0, 0.1021], ["Te", "4e", 0, 0, 0.3095]], "relaxed_in": "r²SCAN+rVV10", "starting_structure": "a calculated one from the Alexandria database"}, "ground_state": {"method": "r²SCAN+rVV10", "program": "dft", "energy_above_hull_meV_per_atom": 35, "magnetic_order": "none"}, "notes_on_the_results": {"notes": ["The plasma frequency is 4.42 eV in the ab plane and 1.55 along c, with a root mean square of 3.72. On their own k-mesh, these sums have 0.40 states per eV and atom at the Fermi level.", "The resistivity times λ is 16.1 × 10⁻¹⁶ Ω m² in the ab plane and 97.6 along c, with a harmonic mean of 22.3."]}, "run_times": {"this_property": ["r²SCAN+rVV10 single point with band energies, 3 runs (10 atoms, 243 k-points): from 10 s (bands at 35 k-points) to 19 s (bands at 320 k-points) on 16 vCPUs (AMD EPYC), summing to 41 s.", "BoltzTraP2, band interpolation and Boltzmann transport, 2 runs (10 atoms, 7 bands): 4 s (35 irreducible k-points) and 4 s (106 irreducible k-points) on 4 vCPUs (AMD EPYC).", "Together these used 11 vCPU-minutes."]}}